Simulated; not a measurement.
{"formula": "BaSr15", "space_group": "P4/mmm", "property": "surface energy and work function", "of": {"face": "(0 0 1)", "terminations": ["BaSr, with 2 Sr at 3.18 Å beneath it as cut", "2 Sr, with 2 Sr at 3.06 Å, 2 Sr at 6.12 Å, 2 Sr at 9.17 Å, 2 Sr at 12.22 Å, 2 Sr at 15.27 Å and 2 Sr at 18.33 Å beneath it as cut"]}, "method": {"name": "r²SCAN on a slab", "program": "dft", "known_error": "In our r²SCAN tests on four faces of Fe and Ni, work functions were 0.25 to 1.0 eV too low, and Fe's mean surface energy matched measurement; other magnets' are untested."}, "notes": ["The slab was started in the crystal's magnetic order, and no other was tried at the face.", "The surface stress is rough: in our test on one face of a metal, it went from 0.8 to 1.9 N/m with the mesh and the thickness.", "The cut breaks 10.7 Ba–Sr (4.41 Å) and 10.7 Sr–Sr (4.41 Å) bonds per nm², for the two new faces together.", "The slab's two sides differ, so its energy and stress are their means, and any pair of numbers is in the order of the terminations.", "The slab is bare and stoichiometric. A learned potential (PET-OMat) chose its cut and starting positions, from which r²SCAN relaxed it, with its middle held. A reconstruction may have been missed, and no other thickness was tried."], "caution": "Some of these results are doubtful; see the notes after them.", "structure": {"cell": {"a": 6.125, "c": 24.692}, "sites": [["Ba", "1a", 0, 0, 0], ["Sr", "1b", 0, 0, 0.5], ["Sr", "1c", 0.5, 0.5, 0], ["Sr", "1d", 0.5, 0.5, 0.5], ["Sr", "2g", 0, 0, 0.2527], ["Sr", "2h", 0.5, 0.5, 0.2529], ["Sr", "4i", 0, 0.5, 0.1287], ["Sr", "4i", 0, 0.5, 0.3765]], "relaxed_in": "r²SCAN", "starting_structure": "a guess, made by putting other elements into another crystal's structure, and relaxing or resizing it with learned potentials", "slab": {"atoms": 16, "thickness_A": 24.7, "surface_cell": {"a": 6.12, "b": 6.12, "gamma": 90.0}}}, "values": {"mean_surface_energy_J_per_m2": 0.35, "work_function_eV": [2.54, 2.58], "mean_tensile_surface_stress_averaged_over_directions_N_per_m": 0.2, "outer_atoms_move_out_from_slab_middle_A": [{"Ba": 0.05, "Sr": -0.24}, {"Sr": -0.1}]}, "ground_state": {"method": "r²SCAN", "program": "dft", "energy_above_hull_meV_per_atom": 9, "magnetic_order": "ferromagnetic"}, "notes_on_the_results": {"notes": ["The atoms of so soft a crystal can stay where the learned potential left them, with forces under the limit, so the outer atoms' moves are unsure.", "Another cut of this face gives 0.36 J/m², as the mean of its two sides.", "The remaining notes are on the crystal's structure and ground state.", "DFT often gives a metal weak moments that the real one lacks, so this one's may not be real."]}, "run_times": {"this_property": ["The learned potential PET-OMat, first guess at the structure, which DFT may not use (16 atoms): 10 s on 4 vCPUs (AMD EPYC).", "The learned potential PET-OMat, screening and relaxations of candidate slabs, 3 runs (at most 96 atoms): from 26 s (1 face) to 2.4 min (15 faces) on 16 vCPUs, summing to 3.5 min.", "r²SCAN relaxation in a fixed cell, 4 runs (spin-polarised, cell with vacuum): from 68 s (16 atoms, 36 k-points, 3 steps) to 13 min (48 atoms, 10 k-points, 4 steps) on 16 vCPUs (AMD EPYC), summing to 19 min.", "r²SCAN single point, 7 runs (spin-polarised): from 77 s (16 atoms, 81 k-points, cell with vacuum) to 30 min (16 atoms, 266 k-points) on 16 vCPUs (AMD EPYC), summing to 50 min.", "Together these used 19 vCPU-hours.", "These runs were for 4 cuts of its faces together."]}}